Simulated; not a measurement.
{"formula": "Rh2NiGe", "space_group": "Fmmm", "property": "magnetic ground state among collinear orders", "method": {"name": "r²SCAN", "program": "dft", "known_error": "On metals of V to Ni other than oxides and halides in our tests, it told rightly whether a magnet has a net moment or is an antiferromagnet in 82 of 96, made strong magnets' net moments 14% too large on average, and gave moments to 13 of 22 that have no magnetic order. Its competing phases and elements may have used any of our builds. Put on one zero, their energies agreed within 0.13 meV per atom in nine of ten, but about one magnetic run in fifty ended in another state."}, "notes": ["The moments are spins alone, and a site's is that within a sphere whose radius is about 0.4 of its atom's shortest bond.", "A label such as Rh1 counts that element's sites, in the structure's order.", "Moments that are too large can reverse the polarisation's sign, as they do in iron.", "In our tests r²SCAN made most magnetic metals' net moments too large, a few by over half. A weak moment can be several times too large, and even a large one may not be real."], "caution": "Some of these results are doubtful; see the notes after them.", "values": {"magnetic_order": "ferromagnetic", "kind_of_order_is_decided_in_this_method": false, "net_moment_μB_per_formula_unit": 1.29, "magnetisation_T": 0.29, "site_moments_μB": {"Rh1": 0.29, "Rh2": 0.37, "Ni": 0.73}, "spin_polarisation_at_fermi_level_percent": -9, "list_of_orders": [{"order": "parallel spins", "energy_meV_per_magnetic_atom": 0}, {"order": "spins opposed in none of the Ni–Ni pairs at 3.40 Å, none at 3.43 Å and all at 3.99 Å (0.3 μB on only half of the Rh)", "energy_meV_per_magnetic_atom": 2.5}, {"order": "spins opposed in all of the Ni–Ni pairs at 3.40 Å, none at 3.43 Å and none at 3.99 Å (no moment on Rh)", "energy_meV_per_magnetic_atom": 7.9}, {"order": "spins opposed in all of the Ni–Ni pairs at 3.40 Å, all at 3.43 Å and none at 3.99 Å (no moment on Rh)", "energy_meV_per_magnetic_atom": 8.9}]}, "measured": ["Measured on NiGeRh2 (Fm-3m): saturation moment per atom 0.1425 μB (4.2 K, magnetization).", "Measured on Rh2NiGe (phase not stated): saturation moment per atom 0.142 μB (5 K)."], "structure": {"cell": {"a": 6.733, "b": 7.802, "c": 7.916}, "sites": [["Rh", "8f", 0.25, 0.25, 0.25], ["Rh", "8g", 0.2061, 0, 0], ["Ni", "8h", 0, 0.2804, 0], ["Ge", "8i", 0, 0, 0.2701]], "relaxed_in": "r²SCAN", "starting_structure": "a calculated one from the Alexandria database"}, "ground_state": {"method": "r²SCAN", "program": "dft", "energy_above_hull_meV_per_atom": 61}, "notes_on_the_results": {"notes": ["By their coarse meshes of k-points, the list's energies can be several meV off.", "The polarisation is averaged over about 0.1 eV, and is negative since it favours the minority spin.", "Another structure of this formula, one built by analogy with a form of Rh₂MnGe, in space group Fm-3m, lies 27 meV per atom below the crystal.", "The magnetic order is undecided, since the lowest states are too close to rank with confidence. One of them has opposed spins and no net moment, and the values are for another.", "This is the lowest state found from 37 collinear starts. The list's distances and energies, per magnetic atom, are from rougher runs with fewer k-points, on the structure relaxed from parallel spins. With the two compared states relaxed and with the full k-points, the best other state lies 2.3 meV per magnetic atom higher. The list leaves out further states, from +10.6 up. The atoms that count as magnetic here are half of the Rh and all of the Ni."]}}